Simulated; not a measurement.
{"formula": "Tb3ONSe2", "space_group": "C2/m", "property": "self-trapping of a carrier as a small polaron", "of": {"carrier": "hole"}, "method": {"name": "r²SCAN supercell at one k-point, searched from several distortions in PBEsol, with the carrier's self-interaction avoided by taking its energy from an orbital of the distorted, neutral cell and its forces from a run with a twentieth of it, and corrected for the cell's size", "program": "VASP 6.6.1, with our DFT code for the permittivities, and pydefect 0.10.1 for the correction", "known_error": "In 34 cases in oxides and halides, of which only three were free holes, it agreed with measurement on whether a carrier traps itself."}, "notes": ["Only a few of the crystal's bonds and sites were distorted, so a trap elsewhere isn't ruled out.", "The remaining notes are on the crystal's structure and ground state.", "Tb is calculated as trivalent, with its 4f electrons held in the core, so their moment and levels are left out. Its PAW file is pslibrary's, regenerated with an added f projector that was set by agreement with VASP.", "Tb's filled 4f level can really lie above the anions' bands, and narrow the gap greatly.", "The gap in r²SCAN is usually too narrow, unless a real 4f level lies inside it."], "caution": "Some of these results are doubtful; see the notes after them.", "structure": {"cell": {"a": 15.548, "b": 3.914, "c": 9.753, "beta": 98.17}, "sites": [["Tb", "4i", 0.0476, 0, 0.2586], ["Tb", "4i", 0.1943, 0, 0.675], ["Tb", "4i", 0.3926, 0, 0.0555], ["O", "4i", 0.4627, 0, 0.8623], ["N", "4i", 0.0952, 0, 0.811], ["Se", "4i", 0.2141, 0, 0.1497], ["Se", "4i", 0.3702, 0, 0.5289]], "relaxed_in": "r²SCAN", "starting_structure": "a calculated one from the Materials Project"}, "values": {"trapping_energy_eV": 0.0}, "ground_state": {"method": "r²SCAN", "program": "our DFT code", "energy_above_hull_meV_per_atom": 2, "magnetic_order_without_4f_moments": "none"}, "notes_on_the_results": {"notes": ["The supercell has 56 atoms, and its images lie 9.7 Å apart. In that cell, at one mean-value k-point, away from Γ, VASP relaxed six starting distortions with PBEsol, and then with r²SCAN the two lowest that stayed localised and the likeliest that didn't. In r²SCAN, at that k-point, the undistorted cell's highest filled orbital is 33% on Se, 31% on N, 25% on Tb and 10% on O, counting only what lies within spheres about the atoms.", "No self-trapped hole was found. Held on a single N (one with 4 Tb neighbours), it costs 0.02 eV more than a free hole at the valence-band top, and is on the verge of spreading out. So the trapping energy is given as 0, though that cost is within this method's error. A large polaron, wider than the cell, isn't ruled out.", "A starting distortion around a single atom was calculated for Se, N, Tb and O. A lower state may have been missed, since the starting structures covered one of the two sites of Se and one of the three sites of Tb. The 4f shell of Tb is frozen, so the hole can't go into it here. If it does in the real crystal, it is trapped more deeply."]}, "run_times": {"this_property": ["Our DFT code, r²SCAN single point (14 atoms, 36 k-points): 11 s on 4 vCPUs (AMD EPYC).", "Our DFT code, r²SCAN DFPT Γ-point phonons, permittivity and Born charges with their ground state (14 atoms, 60 k-points, 768-point k-mesh for the field's response in a reduced basis): 24 min on 16 vCPUs (AMD EPYC).", "pydefect, finite-size charge corrections, 8 runs: 2 to 8 s each on 4 vCPUs (Intel Xeon), summing to 28 s."]}}